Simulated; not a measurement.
{"formula": "Ca2LaIr9", "space_group": "R-3m", "property": "orbital make-up of the electronic states", "method": {"name": "r²SCAN, with Löwdin's projections of the states", "program": "our DFT code", "known_error": "In our tests on 61 crystals, our DFT code and VASP agreed within 0.05 eV on a centre and 1 point on a share nine times in ten, but another choice of orbitals often changes a share by 10 to 60% of itself, and typically moves a centre by 0.1 eV, or by 0.3 for an early metal's d and 0.7 for a metal's p."}, "notes": ["Our DFT code projects the states on free atoms' orbitals, made orthogonal by Löwdin's method, and our own script averages over energy, so counts and shares are approximate.", "A shell's centre is the mean energy of the middle 80% of its filled states, over all its element's atoms, and its marks are the means around their 10% and 90% points. Its count includes its share of the bonds, so a formally empty shell has one too.", "Energies are from the Fermi level, and states are counted down to −12 eV, or −17 for La 5d. A shell may have gaps between its marks, so its centre is a mean and needn't be a level. Weight in a distant band can pull a mark far out, and the centre too.", "Densities of states are of both spins, and are converged to about 5%, except beside narrow peaks and in dips. Those at the Fermi level are averaged over about 0.1 eV, so beside a steep edge they take in its tail.", "The rest of the states lies in shells that aren't named, such as most elements' outer s, or in no orbital, as between the atoms. Most metals' empty p shells aren't projected on, so their neighbours' counts and shares take in part of that weight.", "The empty d shell of Ca is projected on for the shares, and not for the counts.", "The d shells of Ca and La are wide enough to take in part of the neighbours' states, so their weight in the filled states and at the Fermi level can be too high.", "The f shell of La is empty in the free atom, so its count is mixed in from other states, and its weight in the filled states and at the Fermi level depends much on the projection.", "These states are calculated without spin–orbit coupling, which would split Ir 5d."], "structure": {"cell": {"a": 5.343, "c": 25.991}, "sites": [["Ca", "6c", 0, 0, 0.1415], ["La", "3a", 0, 0, 0], ["Ir", "3b", 0, 0, 0.5], ["Ir", "6c", 0, 0, 0.3326], ["Ir", "18h", 0.1655, 0.8345, 0.4152]], "relaxed_in": "r²SCAN", "starting_structure": "a calculated one from the Alexandria database"}, "values": {"filled_shells": {"La 5d": {"electrons_per_atom": 2.3, "centre_eV": -3.06, "lower_mark_eV": -6.0, "upper_mark_eV": -0.6}, "La 4f": {"electrons_per_atom": 0.2, "centre_eV": -1.93, "lower_mark_eV": -4.9, "upper_mark_eV": -0.3}, "Ir 5d": {"electrons_per_atom": 8.0, "centre_eV": -2.92, "lower_mark_eV": -5.4, "upper_mark_eV": -0.6}}, "states_at_the_fermi_level_per_eV_per_atom": 0.94, "mean_states_per_eV_per_atom_in_ranges_from_the_fermi_level": {"−1.5 to 0 eV": 1.24, "−0.3 to 0 eV": 1.13, "0 to 0.3 eV": 0.84, "0 to 1.5 eV": 0.61}, "shares_at_the_fermi_level_percent": {"Ir 5d": 87, "La 5d": 3, "Ca 3d": 3, "La 4f": 1, "the rest": 7}, "states_at_the_fermi_level_per_eV_per_atom_of_its_element": {"Ca 3d": 0.15, "La 5d": 0.31, "La 4f": 0.081, "Ir 5d": 1.09}}, "ground_state": {"method": "r²SCAN", "program": "our DFT code", "energy_above_hull_meV_per_atom": 43, "magnetic_order": "none"}, "notes_on_the_results": {"notes": ["Within 1.5 eV of the Fermi level the density of states, per eV and atom and averaged over about 0.1 eV, is highest (1.49) at −0.70 eV. Within 1.5 eV of the Fermi level it is lowest (0.42) at +0.75 eV."]}, "run_times": {"this_property": ["Our DFT code, r²SCAN single point with density of states, 2 runs (12 atoms, 8×8×8 k-mesh, 15×15×15 k-mesh for the density of states): 31 to 32 s each on 16 vCPUs (AMD EPYC).", "Of these, the runs added for the analysis of the shells (methods run: r²SCAN) used 8.3 vCPU-minutes.", "Of these, the runs added for the analysis of the Fermi level (methods run: r²SCAN) used 8.5 vCPU-minutes.", "A calculation may also rest on runs that weren't added for it."]}}